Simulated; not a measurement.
{"formula": "MnRhAs", "space_group": "P4/nmm", "property": "relaxed structure and formation energy", "method": {"name": "r²SCAN", "program": "dft", "known_error": "On magnetic metals in our tests, it missed measured formation enthalpies by 0.08 eV per atom and volumes by 2% on average. Its competing phases and elements may have used any of our builds. Put on one zero, their energies agreed within 0.13 meV per atom in nine of ten, but about one magnetic run in fifty ended in another state."}, "notes": ["A learned potential took the relaxation's first steps, and DFT finished it. No distortion of lower symmetry was looked for, except any that an order of spins or orbitals brings, so the crystal may be unstable against one.", "The hull is built from a list of measured and predicted phases of these elements, in the same method. Most of those were relaxed by a learned potential and then loosely by DFT, which in a few left the potential's cell as it was.", "In our tests the cohesive energies of 22 transition metals missed by 0.4 eV per atom on average, and a compound carries its elements' errors in proportion.", "The states at the Fermi level are averaged over about 0.1 eV.", "r²SCAN can give a metal moments that are too large, or that the real one lacks, and can choose the wrong order."], "values": {"formation_energy_eV_per_atom": -0.351, "energy_above_hull_meV_per_atom": 167, "cohesive_energy_eV_per_atom": 4.2, "band_gap_eV": 0.0, "states_at_fermi_level_per_eV_per_atom": 0.38, "unenhanced_sommerfeld_coefficient_mJ_per_K2_per_mol_of_atoms": 0.89, "density_g_per_cm3": 9.18, "volume_Å3_per_atom": 14.03, "magnetic_order": "antiferromagnetic", "kind_of_order_is_decided_in_this_method": true, "net_moment_μB_per_formula_unit": 0.0, "dimensions_of_bonding": 3, "is_polar": false, "nearest_neighbours_Å": {"Rh–As": 2.38, "Mn–As": 2.49}, "neighbours": {"Mn": "4 As at 2.49 Å, 4 Mn at 2.57 Å and 4 Rh at 2.93 Å [MnAs₄ tetrahedron, angles 94 to 118°]", "Rh": "5 As (1 at 2.38 and 4 at 2.64 Å), 4 Mn at 2.93 Å and 4 Rh at 3.13 Å", "As": "5 Rh (1 at 2.38 and 4 at 2.64 Å) and 4 Mn at 2.49 Å"}, "lowest_mixture_of_other_formulas": [{"formula": "Mn4Rh2As3", "space_group": "Amm2", "share_of_atoms": 0.462, "formation_energy_eV_per_atom": -0.471, "structure_is_by_analogy": true}, {"formula": "Mn5Rh6As", "space_group": "Immm", "share_of_atoms": 0.308, "formation_energy_eV_per_atom": -0.487, "structure_is_by_analogy": true}, {"formula": "RhAs2", "space_group": "P2_1/c", "share_of_atoms": 0.231, "formation_energy_eV_per_atom": -0.568, "structure_is_from": "the Materials Project"}], "energy_above_that_mixture_meV_per_atom": 148}, "measured": ["Measured on MnAsRh (P-62m): volume 15.02 Å³/atom (diffraction)."], "structure": {"origin_choice": 2, "cell": {"a": 3.636, "c": 6.37}, "sites": [["Mn", "2a", 0.75, 0.25, 0], ["Rh", "2c", 0.25, 0.25, 0.36], ["As", "2c", 0.25, 0.25, 0.7339]], "relaxed_in": "r²SCAN", "before_relaxation": {"source": "a guess, made by putting other elements into another crystal's structure, and relaxing or resizing it with learned potentials", "space_group": "P4/nmm", "origin_choice": 2, "cell": {"a": 3.66, "c": 6.368}, "sites": [["Mn", "2a", 0.75, 0.25, 0], ["Rh", "2c", 0.25, 0.25, 0.3512], ["As", "2c", 0.25, 0.25, 0.7297]]}}, "notes_on_the_results": {"notes": ["Through its 4 As, Mn shares edges with 4 Mn and 4 Rh, and corners with 4 Mn (Mn–As–Mn 94°) and 12 Rh. Through its 5 As, Rh shares edges with 4 Mn and 8 Rh, and corners with 12 Mn and 4 Rh (Rh–As–Rh 154°).", "The formation energy is relative to antiferromagnetic δ-Mn (lower in r²SCAN than its usual form), fcc Rh and black As (not its usual form).", "The crystal lies 167 meV per atom above another structure of this formula, a measured one (COD 1008986) in space group P-62m. That structure has a formation energy of −0.518 eV per atom and 15.0 Å³ per atom, and is listed with 9 atoms in its primitive cell. On its own mesh of k-points, that structure's gap is zero in r²SCAN (a full calculation may find another magnetic order, and a gap that differs by about 1 eV).", "The relaxed crystal is itself among the listed phases, one built by analogy with a form of NiRhAs."]}, "run_times": {"relaxation_and_ground_state": ["The learned potential PET-OMat, first guess at the structure, which DFT may not use (6 atoms): 10 s on 4 vCPUs (AMD EPYC).", "r²SCAN single point, 7 runs: from 9 s (6 atoms, 100 k-points, spin-polarised) to 24 s (12 atoms, 256 k-points, spin-polarised, light settings) on 4 vCPUs (Intel Xeon), summing to 1.9 min.", "r²SCAN single point, 9 runs (spin-polarised): from 5 s (12 atoms, 256 k-points, light settings) to 31 s (12 atoms, 512 k-points) on 16 vCPUs, summing to 2.0 min.", "r²SCAN relaxation (6 atoms, 432 k-points, spin-polarised, 8 steps): 38 s on 4 vCPUs (Intel Xeon).", "r²SCAN relaxation, 4 runs (12 atoms, spin-polarised): from 7 s (240 k-points, 2 steps) to 25 s (200 k-points, 7 steps) on 16 vCPUs, summing to 53 s.", "r²SCAN single point with band energies (12 atoms, 512 k-points, bands at 145 k-points, spin-polarised): 13 s on 16 vCPUs (AMD EPYC).", "Together these used 61 vCPU-minutes."]}}